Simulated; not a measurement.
{"material": "amorphous SiO₂/largely crystalline HfO₂ with an oxide layer of 75% Zr and 25% Ta", "family": "dipole layers between amorphous silica and largely crystalline hafnia", "design": {"dopant": "Zr", "codopant": "Ta", "share": 25}, "added_cations_1e14_per_cm2": {"Ta": 1.81, "Zr": 5.44}, "method": "Learned potentials made this structure. NEP89 quenched the two films, and PET-MAD relaxed them, and then, with every mass set to 25 u, melted the middle of the stack at 5000 K, held it at 3200 K for 4.5 ps, cooled it to 1400 K in 9 ps and then to 100 K, and relaxed it. r²SCAN at 500 eV (PAW, Γ point, dipole correction) then relaxed it for up to 12 steps, towards 0.12 eV/Å. Atoms tagged 0 stayed where the potentials put them, and those tagged 2 moved as one body. The undoped stacks' and crystalline oxides' values were calculated beforehand in the DFT code, with the same PAW files. A threshold shift is the vacuum step of a blank, which is the same stack with a layer of HfO₂, less this stack's.", "check_against_measurements": "This method missed its check: for six elements, differences between mean shifts were 0.32 V off, where 0.25 was allowed and predicting no change gives 0.44. That supports a large change's direction, and not its size. The other quantities are unchecked. No measured shift was compared for Zr.", "limits": "There is no silicon channel, gate metal or fixed charge, and the layer was put at the interface by hand. The potentials have no explicit long-range electrostatics. PET-MAD's energies favour large dipoles more than r²SCAN's do, so it probably exaggerates differences between layers. The slab's free faces can set its gap. The melt's height is fixed by an assumed volume for each oxide, which the added thickness mostly repeats.", "note": "This is one small glass. Its step scatters from glass to glass by 0.6 to 1.2 V, depending on the layer, so only the mean of many is a prediction. A state's shares are as the DFT code divides it among the atoms, and another division would give other shares.", "zero_of_the_shifts": "The blank only adds HfO₂ to HfO₂, which should shift nothing, yet its vacuum step lies 0.26 ± 0.05 V from that of the stack with no layer, for an unknown cause. So the zero of these shifts is unsure by about that much, and those from the blank were mostly more negative than the measured ones. This layer's mean shift is negative from the blank and positive from the stack with no layer, so the calculation doesn't show which way it moves a threshold.", "threshold_shift_of_all_cells_V": {"mean": -0.126, "standard_error": 0.059, "cells": 127, "mean_from_the_stack_with_no_layer": 0.139}, "r2SCAN": {"vacuum_step_hafnia_less_silica_eV": -1.049, "slab_gap_eV": 3.85, "highest_filled_state_shares": {"O": 0.95, "Si": 0.0, "Hf": 0.05, "Zr": 0.0, "Ta": 0.0}, "lowest_empty_state_shares": {"O": 0.34, "Si": 0.01, "Hf": 0.03, "Zr": 0.61, "Ta": 0.01}, "threshold_shift_V": -0.806, "largest_force_left_eV_per_angstrom": 0.115, "dopants": {"Ta": {"effective_coordination_number": 4.42, "oxygen_bond_angstrom": 1.906, "share_of_its_oxygens_on_Si": 0.12, "share_of_its_oxygens_on_Hf": 0.38}, "Zr": {"effective_coordination_number": 5.43, "oxygen_bond_angstrom": 2.091, "share_of_its_oxygens_on_Si": 0.35, "share_of_its_oxygens_on_Hf": 0.42}}, "Si_O_Si_bridges": 43, "oxygens_on_one_Si": 10, "O_O_bonds": 0}, "structure_from_the_learned_potentials": {"cell_angstrom": [10.5, 10.5, 29.0], "elements": "O O O O O O O O O O Si O O Si O Si O Si Si Si O O Si O Si Si O O O O O O O O O Si Si Si Si O O O O Si Si Si Si O O O O O O Si O Si Si Si O Si Si O O O Si O O O O O O O Hf O O Hf O O O Hf Hf O Hf O Hf Hf Hf Hf O Hf O O Hf O O O Hf Hf Hf O O O O O O O O O O O O Hf Hf O Hf Hf O O O Hf O O Hf O O O O O Hf O O O O O O Hf O O Hf O O O O Hf O Zr O O O O Zr O O Zr O O O O Zr O Ta O Zr O O Ta O O Zr", "tags": "0000001010011001100101110011100000010111111100110101001010111010101111111112112222111122112121221122222111122212112212111111212121221221221122221111111111111111111111111", "positions_angstrom": [[5.554, 1.892, 6.074], [6.562, 4.452, 5.565], [10.26, 9.547, 7.511], [0.335, 1.472, 8.63], [4.855, 10.169, 7.438], [3.696, 0.195, 5.097], [8.687, 8.958, 11.571], [0.95, 10.071, 5.184], [3.008, 8.55, 10.459], [6.982, 8.707, 7.539], [5.445, 3.518, 6.368], [0.745, 8.033, 11.806], [1.822, 10.2, 12.464], [2.313, 3.588, 6.001], [0.058, 5.784, 7.776], [3.393, 7.307, 9.424], [9.459, 6.284, 12.12], [0.138, 5.9, 6.162], [1.889, 1.726, 8.233], [2.353, 10.296, 14.07], [4.656, 7.613, 8.343], [1.966, 6.973, 8.771], [9.713, 7.714, 11.332], [7.479, 3.473, 9.737], [2.177, 0.62, 5.557], [10.296, 10.442, 8.839], [7.097, 3.028, 12.375], [2.533, 2.316, 11.725], [7.291, 0.967, 11.038], [8.821, 9.131, 5.48], [3.919, 3.954, 5.91], [5.776, 3.847, 7.958], [0.394, 7.495, 5.812], [2.238, 0.575, 7.166], [6.264, 9.827, 5.298], [5.312, 9.477, 11.258], [7.304, 8.705, 5.926], [3.724, 1.677, 10.814], [0.532, 6.323, 9.193], [10.216, 0.847, 17.365], [8.86, 10.458, 9.486], [6.428, 5.796, 9.914], [3.846, 9.713, 14.108], [0.043, 5.052, 11.902], [7.601, 5.665, 6.008], [6.919, 4.729, 8.762], [8.646, 0.067, 11.09], [4.177, 0.173, 11.296], [7.612, 5.646, 7.63], [3.87, 6.028, 10.283], [9.173, 5.46, 5.561], [9.794, 0.834, 11.941], [2.057, 3.175, 7.549], [10.387, 9.056, 5.968], [0.87, 9.89, 9.953], [5.102, 0.3, 5.954], [5.316, 6.237, 11.027], [5.566, 8.991, 8.304], [0.692, 5.232, 10.413], [1.674, 9.189, 11.156], [6.753, 2.512, 10.879], [7.103, 7.134, 5.471], [1.405, 9.573, 15.138], [1.957, 2.213, 5.135], [5.414, 9.349, 14.097], [1.336, 4.87, 5.651], [5.919, 9.579, 9.758], [5.302, 7.834, 11.394], [5.132, 2.507, 10.686], [9.883, 7.358, 9.741], [3.013, 1.572, 9.365], [6.065, 9.781, 12.685], [7.181, 4.695, 16.568], [10.083, 3.096, 18.538], [8.311, 7.409, 20.29], [1.36, 7.286, 22.37], [6.309, 1.022, 18.739], [5.444, 4.606, 19.617], [8.36, 5.92, 23.846], [10.11, 4.621, 23.475], [4.862, 2.037, 22.373], [4.862, 5.917, 23.842], [10.084, 4.589, 19.944], [8.395, 1.984, 20.29], [3.364, 4.885, 19.828], [10.151, 8.242, 19.599], [6.608, 9.869, 23.472], [6.613, 4.624, 23.473], [7.414, 9.8, 17.43], [6.826, 9.726, 19.398], [6.608, 8.397, 22.08], [1.498, 4.42, 20.251], [1.359, 2.035, 22.374], [1.44, 7.587, 20.306], [1.359, 8.726, 23.895], [8.358, 0.668, 23.85], [1.252, 9.786, 17.13], [10.116, 1.082, 19.495], [10.108, 9.871, 23.473], [3.111, 3.146, 22.089], [10.11, 3.147, 22.087], [8.357, 8.726, 23.892], [4.863, 3.477, 23.9], [10.28, 8.402, 17.559], [7.981, 4.558, 19.95], [4.791, 7.023, 20.34], [3.455, 3.401, 18.222], [4.856, 0.668, 23.845], [10.11, 8.396, 22.083], [3.11, 8.398, 22.083], [1.395, 1.76, 20.266], [8.359, 7.285, 22.368], [3.217, 8.042, 19.373], [3.697, 4.22, 15.25], [4.859, 7.285, 22.368], [3.111, 4.621, 23.475], [10.21, 6.193, 18.805], [1.361, 5.916, 23.843], [2.815, 8.739, 17.588], [6.692, 6.242, 19.685], [5.697, 6.064, 16.332], [0.926, 6.245, 15.834], [9.716, 6.57, 16.842], [6.95, 4.61, 14.557], [8.361, 3.478, 23.9], [4.288, 9.83, 19.7], [10.107, 5.868, 21.888], [6.788, 3.134, 17.671], [8.36, 2.034, 22.375], [8.011, 2.197, 15.578], [1.359, 3.475, 23.903], [3.102, 0.619, 21.889], [9.204, 4.575, 16.156], [3.11, 5.87, 21.889], [10.106, 0.619, 21.89], [3.208, 0.987, 19.671], [4.859, 8.725, 23.896], [6.607, 0.619, 21.889], [6.631, 2.926, 19.683], [4.7, 2.16, 20.301], [1.357, 0.666, 23.847], [6.612, 5.869, 21.885], [6.613, 3.148, 22.086], [3.108, 9.872, 23.473], [1.454, 3.501, 16.07], [6.64, 1.109, 16.678], [9.828, 3.623, 12.141], [7.762, 6.183, 17.795], [2.524, 1.051, 17.53], [6.184, 9.997, 15.358], [0.808, 1.926, 12.722], [5.666, 7.78, 14.484], [8.388, 7.489, 15.673], [6.715, 8.027, 16.473], [8.83, 9.888, 19.711], [3.17, 6.49, 14.233], [3.075, 6.22, 18.543], [4.84, 1.841, 16.133], [10.094, 2.668, 16.481], [5.399, 5.466, 12.42], [3.207, 2.64, 16.604], [10.188, 2.471, 14.361], [5.078, 5.768, 14.371], [2.158, 1.393, 14.292], [0.962, 9.935, 19.299], [2.004, 5.192, 14.8], [1.178, 4.93, 13.109], [6.174, 8.009, 18.547], [8.331, 3.326, 13.795]]}, "structure_after_r2SCAN": {"cell_angstrom": [10.5, 10.5, 29.0], "elements": "O O O O O O O O O O Si O O Si O Si O Si Si Si O O Si O Si Si O O O O O O O O O Si Si Si Si O O O O Si Si Si Si O O O O O O Si O Si Si Si O Si Si O O O Si O O O O O O O Hf O O Hf O O O Hf Hf O Hf O Hf Hf Hf Hf O Hf O O Hf O O O Hf Hf Hf O O O O O O O O O O O O Hf Hf O Hf Hf O O O Hf O O Hf O O O O O Hf O O O O O O Hf O O Hf O O O O Hf O Zr O O O O Zr O O Zr O O O O Zr O Ta O Zr O O Ta O O Zr", "tags": "0000001010011001100101110011100000010111111100110101001010111010101111111112112222111122112121221122222111122212112212111111212121221221221122221111111111111111111111111", "positions_angstrom": [[5.554, 1.892, 6.074], [6.562, 4.452, 5.565], [10.26, 9.547, 7.511], [0.335, 1.472, 8.63], [4.855, 10.169, 7.438], [3.696, 0.195, 5.097], [8.742, 9.0, 11.593], [0.95, 10.071, 5.184], [3.048, 8.592, 10.43], [6.982, 8.707, 7.539], [5.445, 3.518, 6.368], [0.793, 8.075, 11.795], [1.902, 10.262, 12.378], [2.313, 3.588, 6.001], [0.058, 5.784, 7.776], [3.403, 7.329, 9.418], [9.516, 6.313, 12.077], [0.138, 5.9, 6.162], [1.889, 1.726, 8.233], [2.474, 10.336, 13.963], [4.656, 7.613, 8.343], [1.984, 7.033, 8.728], [9.76, 7.759, 11.324], [7.532, 3.506, 9.716], [2.177, 0.62, 5.557], [10.296, 10.442, 8.839], [7.168, 3.092, 12.349], [2.639, 2.414, 11.683], [7.344, 1.018, 11.023], [8.821, 9.131, 5.48], [3.919, 3.954, 5.91], [5.776, 3.847, 7.958], [0.394, 7.495, 5.812], [2.238, 0.575, 7.166], [6.264, 9.827, 5.298], [5.371, 9.522, 11.231], [7.304, 8.705, 5.926], [3.794, 1.723, 10.768], [0.556, 6.386, 9.155], [10.501, 1.053, 17.225], [8.874, 10.458, 9.502], [6.419, 5.822, 9.873], [3.96, 9.738, 14.006], [0.13, 5.112, 11.829], [7.601, 5.665, 6.008], [6.919, 4.729, 8.762], [8.689, 0.108, 11.109], [4.25, 0.226, 11.264], [7.612, 5.646, 7.63], [3.872, 6.072, 10.313], [9.173, 5.46, 5.561], [9.84, 0.89, 11.939], [2.057, 3.175, 7.549], [10.387, 9.056, 5.968], [0.896, 9.898, 9.921], [5.102, 0.3, 5.954], [5.343, 6.282, 11.008], [5.566, 8.991, 8.304], [0.767, 5.293, 10.349], [1.713, 9.219, 11.116], [6.81, 2.556, 10.867], [7.103, 7.134, 5.471], [1.51, 9.615, 15.007], [1.957, 2.213, 5.135], [5.537, 9.438, 14.041], [1.336, 4.87, 5.651], [5.963, 9.601, 9.731], [5.34, 7.88, 11.386], [5.195, 2.553, 10.639], [9.922, 7.422, 9.724], [3.029, 1.57, 9.35], [6.176, 9.856, 12.621], [7.434, 4.902, 16.501], [10.435, 3.313, 18.397], [8.614, 7.682, 20.108], [1.712, 7.536, 22.195], [6.64, 1.183, 18.597], [5.824, 4.813, 19.27], [8.711, 6.171, 23.671], [10.462, 4.872, 23.3], [5.214, 2.287, 22.198], [5.214, 6.168, 23.667], [10.442, 4.81, 19.779], [8.75, 2.218, 20.124], [3.733, 5.119, 19.669], [10.488, 8.45, 19.433], [6.96, 10.12, 23.297], [6.964, 4.875, 23.298], [7.759, 9.937, 17.253], [7.207, 9.894, 19.215], [6.96, 8.648, 21.905], [1.861, 4.66, 20.081], [1.711, 2.286, 22.199], [1.796, 7.817, 20.12], [1.71, 8.976, 23.72], [8.71, 0.918, 23.674], [1.521, 9.985, 16.982], [10.46, 1.305, 19.344], [10.46, 10.122, 23.298], [3.462, 3.397, 21.914], [10.462, 3.398, 21.912], [8.708, 8.977, 23.717], [5.215, 3.728, 23.724], [10.552, 8.604, 17.396], [8.325, 4.781, 19.783], [5.108, 7.187, 20.175], [3.733, 3.537, 18.129], [5.208, 0.918, 23.67], [10.462, 8.647, 21.908], [3.462, 8.649, 21.908], [1.746, 1.984, 20.093], [8.711, 7.536, 22.193], [3.563, 8.252, 19.15], [3.923, 4.352, 15.123], [5.211, 7.536, 22.193], [3.463, 4.872, 23.3], [10.503, 6.406, 18.635], [1.712, 6.167, 23.668], [3.098, 8.935, 17.383], [7.018, 6.456, 19.528], [5.916, 6.206, 16.265], [1.169, 6.398, 15.675], [9.982, 6.786, 16.668], [7.153, 4.709, 14.516], [8.712, 3.729, 23.724], [4.558, 10.057, 19.508], [10.459, 6.119, 21.712], [7.313, 3.227, 17.504], [8.712, 2.285, 22.2], [8.297, 2.197, 15.356], [1.711, 3.725, 23.727], [3.454, 0.87, 21.713], [9.427, 4.749, 16.033], [3.462, 6.121, 21.714], [10.457, 0.869, 21.714], [3.557, 1.249, 19.498], [5.211, 8.976, 23.721], [6.959, 0.87, 21.714], [6.994, 3.121, 19.504], [5.065, 2.414, 20.134], [1.708, 0.917, 23.672], [6.963, 6.12, 21.71], [6.964, 3.398, 21.91], [3.46, 10.123, 23.298], [1.715, 3.652, 15.954], [6.937, 1.239, 16.535], [9.933, 3.676, 12.025], [8.049, 6.453, 17.632], [2.818, 1.216, 17.373], [6.278, 10.118, 15.302], [0.927, 1.965, 12.652], [5.856, 7.886, 14.412], [8.624, 7.644, 15.482], [6.964, 8.177, 16.338], [9.18, 10.121, 19.548], [3.379, 6.577, 14.061], [3.422, 6.41, 18.354], [5.154, 2.073, 16.043], [10.339, 2.865, 16.354], [5.531, 5.493, 12.374], [3.487, 2.814, 16.487], [10.446, 2.69, 14.251], [5.274, 5.872, 14.318], [2.308, 1.43, 14.2], [1.26, 10.141, 19.122], [2.196, 5.305, 14.648], [1.283, 5.054, 13.004], [6.408, 8.214, 18.393], [8.49, 3.415, 13.692]]}, "run_times": ["melt and quench of 2 cells with the learned potential PET-MAD, 64 runs (169 atoms): 3,575 to 5,745 s each on 4 vCPUs (AMD EPYC).", "r²SCAN relaxation, 128 runs (169 atoms): 101 to 1,097 s each on 16 vCPUs (AMD EPYC, Intel Xeon).", "HSE06 single point, 4 runs (169 atoms): 649 to 826 s each on 16 vCPUs (AMD EPYC, Intel Xeon)."]}